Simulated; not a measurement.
{"formula": "Rb2KScF6", "space_group": "I4/m", "property": "band gap", "method": {"name": "HSE06, without phonons or spin–orbit coupling, but for the values that name the coupling", "program": "dft"}, "notes": ["Coordinates of k are in the reciprocal axes of the conventional cell."], "structure": {"cell": {"a": 6.298, "c": 9.151}, "sites": [["Rb", "4d", 0, 0.5, 0.25], ["K", "2a", 0, 0, 0], ["Sc", "2b", 0, 0, 0.5], ["F", "4e", 0, 0, 0.2789], ["F", "8h", 0.2239, 0.3379, 0]], "relaxed_in": "r²SCAN", "starting_structure": "a measured one from the Crystallography Open Database"}, "values": {"band_gap_eV": 8.82, "gap_type": "indirect", "valence_top_at": "zone-boundary point k = (0.5, 0, 0.5)", "conduction_bottom_at": "Γ", "least_direct_gap_eV": 8.88, "least_direct_gap_at": "Γ", "band_gap_with_spin_orbit_eV": 8.82}, "ground_state": {"method": "r²SCAN", "program": "dft", "energy_above_hull_meV_per_atom": 0, "band_gap_eV": 7.55, "magnetic_order": "none"}, "notes_on_the_results": {"notes": ["Spin–orbit coupling doesn't change the gap in r²SCAN on this structure, and so is taken not to change HSE06's."], "on_the_method": {"known_error": "In our tests on 19 halides to which it gave over 6 eV, HSE06 was 2 eV narrower than the measured gap on average."}}, "run_times": {"this_property": ["HSE06 single point with band energies (10 atoms, 3×3×3 k-mesh, bands at 4 k-points): 8 s on 16 vCPUs (AMD EPYC).", "r²SCAN+SOC single point with band energies (10 atoms, 4×4×4 k-mesh, with a search for the band edges over many further k-points): 7 s on 16 vCPUs (AMD EPYC).", "Together these used 4.0 vCPU-minutes.", "Of these, the runs added for a study of the band edges with spin–orbit coupling (methods run: r²SCAN+SOC) used 1.9 vCPU-minutes.", "A calculation may also rest on runs that weren't added for it."]}}